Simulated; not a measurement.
{"formula": "TaRh2Pt3", "space_group": "Fddd", "property": "orbital make-up of the electronic states", "method": {"name": "r²SCAN, with Löwdin's projections of the states", "program": "our DFT code", "known_error": "In our tests on 61 crystals, our DFT code and VASP agreed within 0.05 eV on a centre and 1 point on a share nine times in ten, but another choice of orbitals often changes a share by 10 to 60% of itself, and typically moves a centre by 0.1 eV, or by 0.3 for an early metal's d and 0.7 for a metal's p."}, "notes": ["Our DFT code projects the states on free atoms' orbitals, made orthogonal by Löwdin's method, and our own script averages over energy, so counts and shares are approximate.", "A shell's centre is the mean energy of the middle 80% of its filled states, over all its element's atoms, and its marks are the means around their 10% and 90% points. Its count includes its share of the bonds, so a formally empty shell has one too.", "Energies are from the Fermi level, and states are counted down to −12 eV, or −17 for Ta 5d. A shell may have gaps between its marks, so its centre is a mean and needn't be a level. Weight in a distant band can pull a mark far out, and the centre too.", "Densities of states are of both spins, and are converged to about 5%, except beside narrow peaks and in dips. Those at the Fermi level are averaged over about 0.1 eV, so beside a steep edge they take in its tail.", "The rest of the states lies in shells that aren't named, such as most elements' outer s, or in no orbital, as between the atoms. Most metals' empty p shells aren't projected on, so their neighbours' counts and shares take in part of that weight.", "These states are calculated without spin–orbit coupling, which would split Pt 5d and Ta 5d."], "structure": {"origin_choice": 2, "cell": {"a": 5.54, "b": 7.796, "c": 16.682}, "sites": [["Ta", "8a", 0.125, 0.125, 0.125], ["Rh", "16g", 0.125, 0.125, 0.46], ["Pt", "8b", 0.125, 0.125, 0.625], ["Pt", "16g", 0.125, 0.125, 0.2939]], "relaxed_in": "r²SCAN", "starting_structure": "a calculated one from the Alexandria database"}, "values": {"filled_shells": {"Ta 5d": {"electrons_per_atom": 3.7, "centre_eV": -3.55, "lower_mark_eV": -6.3, "upper_mark_eV": -0.8}, "Rh 4d": {"electrons_per_atom": 8.2, "centre_eV": -2.74, "lower_mark_eV": -5.7, "upper_mark_eV": -0.6}, "Pt 5d": {"electrons_per_atom": 8.9, "centre_eV": -3.88, "lower_mark_eV": -6.1, "upper_mark_eV": -1.1}}, "states_at_the_fermi_level_per_eV_per_atom": 0.84, "mean_states_per_eV_per_atom_in_ranges_from_the_fermi_level": {"−1.5 to 0 eV": 1.03, "−0.3 to 0 eV": 0.92, "0 to 0.3 eV": 0.74, "0 to 1.5 eV": 0.64}, "shares_at_the_fermi_level_percent": {"Rh 4d": 44, "Pt 5d": 39, "Ta 5d": 8, "the rest": 9}, "states_at_the_fermi_level_per_eV_per_atom_of_its_element": {"Ta 5d": 0.4, "Rh 4d": 1.12, "Pt 5d": 0.66}}, "ground_state": {"method": "r²SCAN", "program": "our DFT code", "energy_above_hull_meV_per_atom": 67, "magnetic_order": "none"}, "notes_on_the_results": {"notes": ["Within 1.5 eV of the Fermi level the density of states, per eV and atom and averaged over about 0.1 eV, is highest (1.21) at −0.60 eV. Within 1.5 eV of the Fermi level it is lowest (0.29) at +1.35 eV."]}, "run_times": {"this_property": ["Our DFT code, r²SCAN single point with density of states (12 atoms, 8×8×8 k-mesh, 15×15×15 k-mesh for the density of states): 1.7 min on 16 vCPUs (Intel Xeon)."]}}